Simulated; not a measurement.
{"formula": "La6Sn2C", "space_group": "Fm-3m", "property": "Mössbauer parameters", "of": {"nucleus": "119Sn"}, "method": {"name": "r²SCAN", "program": "dft", "known_error": "These runs use the DFT code's usual PAW data, as the ground state did."}, "notes": ["The parameters are for atoms at rest. Velocities are for the γ ray of 23.87 keV. The splitting has the sign of eQVzz, for the excited level's tabulated quadrupole moment Q of −132 mb (Stone, IAEA, INDC(NDS)-0833, 2021).", "The hyperfine field rests on the calculated magnetic order, leaves out its orbital and dipolar parts, and isn't given as a value. At Sb in Pd₂MnSb it was 15% too large (Phys. Rev. C 13, OSTI 7362589).", "The isomer shift is against CaSnO₃ or SnO₂, from the density at the nucleus by a straight line that is fitted to the measured shifts of 27 sites. How well it ranks similar crystals hasn't been tested.", "Spin–orbit coupling is left out, which can move the gradients at and beside Sn. In our tests it moved some heavy elements' by next to nothing, and Bi's in Bi₂Se₃ by over half.", "The gradients are those of the magnetic state, whose order, uneven filling of the orbitals or slight distortion can give a site a gradient or an asymmetry that the structure's symmetry forbids."], "caution": "The crystal's structure or ground state is in some doubt; see the notes after the results.", "values": {"sites": {"Sn": {"isomer_shift_mm_per_s": 1.78, "quadrupole_splitting_mm_per_s": null, "contact_hyperfine_field_T": null}}}, "structure": {"cell": {"a": 10.265}, "sites": [["La", "24e", 0.2459, 0, 0], ["Sn", "8c", 0.25, 0.25, 0.25], ["C", "4a", 0, 0, 0]], "relaxed_in": "r²SCAN", "starting_structure": "a calculated one from the Alexandria database"}, "ground_state": {"method": "r²SCAN", "program": "dft", "energy_above_hull_meV_per_atom": 12, "magnetic_order": "antiferromagnetic"}, "notes_on_the_results": {"notes": ["At Sn the calculation gives a quadrupole splitting of 0.00 mm/s, from Vzz = +0.007 along ⟨111⟩ and η = 0 (a coarser mesh of k-points changes it by 0.01 mm/s), with Vzz in 10²¹ V/m². The mesh changes the quadrupole splitting by more than its size, so it isn't given as a value.", "At Sn the calculation gives a contact hyperfine field of size 2.1 T.", "By Löwdin's projections in the DFT code, Sn's valence shell holds 1.40 s and 3.12 p electrons, of which the p orbital along the axis of Vzz holds 1.04 electrons, and the two across it 1.04 each on average. These counts move charge from anions to cations, so they compare only between sites with like neighbours, and to about 0.03 electron. In our tests an imbalance of under 0.2 electron followed the gradient poorly. In a few test crystals an s electron was worth about +3.6 mm/s of shift, and a p electron −0.4.", "The structure's symmetry would allow no gradient at Sn, but the magnetic order, or a distortion too slight to be shown, breaks that symmetry.", "The remaining notes are on the crystal's structure and ground state.", "DFT often gives a metal weak moments that the real one lacks, so this one's may not be real.", "In its magnetic order, a distortion shifts atoms by up to 0.02 Å, which is averaged out in the structure that is given.", "We don't give the band gap with spin–orbit coupling, which is in doubt."]}, "run_times": {"this_property": ["r²SCAN single point with electric field gradients (18 atoms, 392 k-points, spin-polarised): 3.6 min on 16 vCPUs (Intel Xeon).", "r²SCAN single point with electric field gradients on a coarser k-mesh as a check, 3 runs (18 atoms, 196 k-points, spin-polarised): 3.8 to 10 min each on 4 vCPUs (Intel Xeon), summing to 18 min.", "r²SCAN search for the lowest filling of the orbitals with electric field gradients on a coarser k-mesh as a check (18 atoms, 196 k-points, spin-polarised): 12 min on 4 vCPUs (Intel Xeon).", "r²SCAN single point, 2 runs (18 atoms, 256 k-points, spin-polarised): 62 to 96 s each on 16 vCPUs (AMD EPYC).", "Together these used 3.7 vCPU-hours."]}}